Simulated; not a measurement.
{"formula": "NbCoRhGa", "space_group": "F-43m", "property": "plasma frequency and Fermi velocity", "method": {"name": "r²SCAN", "program": "The DFT code and BoltzTraP2 26.3.1", "known_error": "In our tests on 28 metals, its plasma frequencies missed the measured ones by 13% in the median and were mostly too high, most of all in the magnets Fe and FeSn, at 1.7 and 2.6 times the measured."}, "notes": ["BoltzTraP2 interpolated the bands from 286 irreducible k-points. The sums over the Fermi surface are at 300 K, without spin–orbit coupling. The plasma frequency is Drude's, unscreened. All electrons are taken to have one mean free path λ, which isn't calculated. Correlations that make electrons heavier are left out.", "These are the figures of the magnetic order that is given, and can change much with that order.", "The remaining notes are on the crystal's structure and ground state.", "r²SCAN puts the magnetic metals Cr, Fe and Co too low in energy beside many of their compounds, so one that has been made can seem unstable, most of all where that element is among its competing phases.", "r²SCAN can give a metal moments that are too large, or that the real one lacks, and can choose the wrong order."], "caution": "Some of these results are doubtful; see the notes after them.", "structure": {"cell": {"a": 6.1}, "sites": [["Nb", "4a", 0, 0, 0], ["Co", "4c", 0.25, 0.25, 0.25], ["Rh", "4d", 0.75, 0.75, 0.75], ["Ga", "4b", 0.5, 0.5, 0.5]], "relaxed_in": "r²SCAN", "starting_structure": "a calculated one from the Open Quantum Materials Database"}, "values": {"plasma_frequency_eV": 0.96, "rms_fermi_velocity_1e5_m_per_s": 1.99, "resistivity_times_mean_free_path_1e-16_ohm_m2": 108, "spin_polarisation_of_current_percent": 100}, "ground_state": {"method": "r²SCAN", "program": "dft", "energy_above_hull_meV_per_atom": 26, "magnetic_order": "ferromagnetic"}, "notes_on_the_results": {"notes": ["The mean plasma frequency is 0.96 eV for the majority spin and 0.00 eV for the minority spin, which add in squares. In these sums the two spins have 0.13 and 0.00 states per eV and atom. With one relaxation time, the current's spin polarisation is 100%, in favour of the majority spin.", "In this method it has few carriers, whose number rests on a slight overlap of the bands, so these figures are only rough."]}, "run_times": {"this_property": ["r²SCAN single point with band energies, 5 runs (4 atoms, 16×16×16 k-mesh, spin-polarised): from 26 s (bands at 286 k-points) to 76 s (bands at 320 k-points) on 4 vCPUs (Intel Xeon), summing to 4.1 min.", "BoltzTraP2, band interpolation and Boltzmann transport, 3 runs (4 atoms, 9 bands): from 4 s (56 irreducible k-points) to 5 s (286 irreducible k-points) on 4 vCPUs (AMD EPYC), summing to 13 s.", "Together these used 17 vCPU-minutes."]}}